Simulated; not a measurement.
{"material": "amorphous SiO₂/largely crystalline HfO₂ with an oxide layer of 75% Dy and 25% Rb", "family": "dipole layers between amorphous silica and largely crystalline hafnia", "design": {"dopant": "Rb", "codopant": "Dy", "share": 75}, "added_cations_1e14_per_cm2": {"Dy": 5.44, "Rb": 1.81}, "method": "Learned potentials made this structure. NEP89 quenched the two films, and PET-MAD relaxed them, and then, with every mass set to 25 u, melted the middle of the stack at 5000 K, held it at 3200 K for 4.5 ps, cooled it to 1400 K in 9 ps and then to 100 K, and relaxed it. r²SCAN in our DFT code at 500 eV (PAW, Γ point, dipole correction) then relaxed it for up to 12 steps, towards 0.12 eV/Å. Atoms tagged 0 stayed where the potentials put them, and those tagged 2 moved as one body. The undoped stacks' and crystalline oxides' values were calculated beforehand in our DFT code, with the same PAW files. A threshold shift is the vacuum step of a blank, which is the same stack with a layer of HfO₂, less this stack's. The learned potential is poor for open 4f shells, so it melted Y in place of Dy, and only the DFT relaxation tells the two apart. There Dy is trivalent, with its 4f electrons held in the core, so their levels are left out of the gap.", "check_against_measurements": "This method missed its check: for six elements, differences between mean shifts were 0.32 V off, where 0.25 was allowed and predicting no change gives 0.44. That supports a large change's direction, and not its size. The other quantities are unchecked. Measured with Dy alone, in other stacks: about −0.25 V from a 1 nm cap, of which an unknown share reached the interface (Van Elshocht et al., Journal of Vacuum Science and Technology B 27, 209, 2009). No measured shift was compared for Rb.", "limits": "There is no silicon channel, gate metal or fixed charge, and the layer was put at the interface by hand. The potentials have no explicit long-range electrostatics. PET-MAD's energies favour large dipoles more than r²SCAN's do, so it probably exaggerates differences between layers. The slab's free faces can set its gap. The melt's height is fixed by an assumed volume for each oxide, which the added thickness mostly repeats.", "note": "This is one small glass. Its step scatters from glass to glass by 0.6 to 1.2 V, depending on the layer, so only the mean of many is a prediction. A state's shares are as our DFT code divides it among the atoms, and another division would give other shares.", "caution": "Some of these results are doubtful; see the notes after them.", "zero_of_the_shifts": "The blank only adds HfO₂ to HfO₂, which should shift nothing, yet its vacuum step lies 0.26 ± 0.05 V from that of the stack with no layer, for an unknown cause. So the zero of these shifts is unsure by about that much, and those from the blank were mostly more negative than the measured ones.", "threshold_shift_of_all_cells_V": {"mean": -0.789, "standard_error": 0.092, "cells": 127, "mean_from_the_stack_with_no_layer": -0.521}, "r2SCAN": {"vacuum_step_hafnia_less_silica_eV": -1.255, "slab_gap_eV": 4.114, "highest_filled_state_shares": {"O": 0.95, "Si": 0.0, "Hf": 0.03, "Dy": 0.01, "Rb": 0.0}, "lowest_empty_state_shares": {"O": 0.41, "Si": 0.0, "Hf": 0.59, "Dy": 0.0, "Rb": 0.0}, "threshold_shift_V": -0.367, "largest_force_left_eV_per_angstrom": 0.118, "dopants": {"Dy": {"effective_coordination_number": 5.37, "oxygen_bond_angstrom": 2.273, "share_of_its_oxygens_on_Si": 0.39, "share_of_its_oxygens_on_Hf": 0.61}, "Rb": {"effective_coordination_number": 6.56, "oxygen_bond_angstrom": 3.114, "share_of_its_oxygens_on_Si": 0.86, "share_of_its_oxygens_on_Hf": 0.29}}, "Si_O_Si_bridges": 43, "oxygens_on_one_Si": 11, "O_O_bonds": 0}, "structure_from_the_learned_potentials": {"cell_angstrom": [10.5, 10.5, 29.0], "elements": "O Si O Si O O O Si Si Si Si O O O O O O O Si O O O O O O O O Si Si O O O Si Si Si Si O O O O O Si O Si Si O O Si O O O Si Si Si O O Si O O O O O O O O O O Si Si O O Si O O O O Hf O Hf O Hf O O O O O O O Hf O O O O Hf O Hf Hf Hf Hf Hf O O O O O O O O Hf Hf O O O O O O O O Hf Hf O O Hf O Hf O O Hf O Hf O Hf O O Hf O Hf O Hf Hf O Hf O O O Dy O Dy O O Rb O Dy Rb Dy O O O O O Dy Dy", "tags": "111000110111011110001100110111010010110011110001111000000001000001000001122112111111121221121221221122221211112111222112122222222112112122121122111111111111111111", "positions_angstrom": [[4.672, 0.631, 17.424], [4.04, 3.306, 13.278], [6.556, 2.478, 10.089], [8.991, 2.382, 6.336], [5.299, 9.043, 7.235], [9.316, 6.219, 5.25], [2.599, 3.268, 12.518], [9.274, 2.199, 11.163], [4.609, 7.704, 7.818], [6.123, 0.324, 16.768], [6.621, 2.834, 11.697], [2.775, 1.81, 10.58], [9.418, 9.768, 7.597], [0.367, 2.092, 11.366], [6.927, 5.6, 9.618], [6.333, 1.097, 15.387], [4.267, 5.218, 9.627], [3.86, 3.095, 8.123], [1.38, 1.75, 6.695], [6.755, 5.609, 5.242], [4.358, 4.885, 13.173], [4.959, 7.664, 9.381], [10.026, 8.776, 5.249], [5.055, 3.831, 5.983], [10.412, 8.937, 12.253], [8.794, 1.24, 9.917], [8.08, 2.36, 7.69], [5.471, 6.249, 10.085], [9.894, 5.142, 11.157], [0.814, 4.636, 11.735], [10.437, 7.407, 7.447], [7.983, 1.861, 12.245], [5.292, 5.45, 5.916], [2.692, 6.386, 6.267], [2.534, 0.717, 9.436], [8.342, 5.941, 8.876], [5.66, 6.722, 11.588], [9.735, 5.668, 9.631], [0.071, 2.704, 6.608], [8.96, 0.892, 5.631], [1.993, 4.018, 9.737], [1.765, 3.053, 11.095], [6.955, 4.154, 12.53], [0.986, 8.744, 10.961], [9.948, 10.167, 6.099], [8.339, 5.241, 7.435], [8.464, 3.611, 5.417], [7.484, 1.61, 8.994], [1.801, 9.983, 10.237], [1.923, 7.529, 11.408], [8.682, 3.016, 16.117], [4.161, 2.634, 6.601], [5.199, 0.071, 7.75], [8.218, 5.172, 5.816], [0.951, 0.298, 6.096], [2.693, 2.35, 5.929], [10.4, 7.28, 5.817], [2.547, 5.174, 7.36], [3.906, 0.121, 8.728], [10.327, 8.529, 9.83], [8.208, 7.57, 8.716], [5.4, 6.366, 7.283], [3.919, 6.022, 5.233], [6.625, 0.3, 8.457], [1.715, 1.569, 8.258], [5.256, 2.359, 12.554], [4.995, 1.237, 6.624], [9.597, 8.398, 8.447], [3.162, 4.442, 8.688], [3.12, 7.67, 7.161], [1.366, 6.71, 5.415], [9.834, 7.628, 13.118], [0.842, 2.724, 20.092], [1.784, 9.701, 23.763], [1.785, 6.203, 23.767], [2.344, 5.315, 15.057], [4.354, 1.045, 19.325], [1.782, 2.7, 23.764], [4.686, 7.303, 16.736], [0.478, 6.379, 20.061], [0.941, 0.866, 19.287], [6.739, 4.657, 15.294], [2.866, 5.548, 19.52], [0.827, 1.316, 17.363], [6.677, 4.313, 18.447], [4.189, 4.453, 21.754], [6.823, 6.875, 17.434], [9.438, 4.458, 21.753], [2.935, 7.951, 23.339], [9.159, 6.144, 16.033], [4.971, 7.312, 14.828], [9.442, 7.95, 21.754], [8.431, 7.939, 13.876], [2.931, 0.951, 23.336], [6.71, 0.953, 21.95], [9.689, 7.952, 19.515], [0.349, 9.701, 22.234], [5.6, 6.202, 22.238], [4.61, 4.472, 19.251], [7.948, 4.871, 16.859], [9.435, 0.957, 21.751], [1.464, 4.453, 21.949], [9.475, 9.705, 23.702], [9.473, 2.705, 23.704], [5.754, 10.197, 20.033], [9.477, 6.202, 23.709], [5.247, 2.701, 20.146], [2.677, 7.656, 17.131], [6.551, 7.71, 19.28], [1.045, 4.572, 19.245], [6.714, 4.454, 21.948], [7.926, 2.579, 20.347], [1.358, 4.619, 17.311], [3.815, 2.845, 14.83], [4.185, 0.952, 21.754], [7.036, 6.202, 23.767], [4.226, 9.704, 23.711], [5.666, 6.064, 20.175], [9.314, 1.31, 17.014], [8.181, 0.953, 23.335], [10.112, 8.006, 17.61], [4.226, 6.2, 23.707], [8.185, 7.952, 23.338], [1.469, 7.952, 21.948], [2.931, 4.45, 23.338], [7.033, 2.704, 23.765], [6.716, 7.951, 21.95], [5.596, 2.704, 22.237], [7.035, 9.701, 23.764], [7.674, 0.71, 19.882], [9.461, 0.772, 18.96], [5.597, 9.701, 22.239], [9.458, 4.437, 18.606], [4.672, 8.051, 18.714], [0.346, 2.703, 22.235], [2.737, 10.424, 19.377], [8.183, 4.453, 23.337], [1.46, 0.952, 21.947], [3.115, 4.036, 16.381], [0.348, 6.204, 22.238], [4.413, 5.291, 17.208], [7.994, 4.482, 19.951], [4.191, 7.958, 21.757], [4.223, 2.702, 23.706], [8.201, 6.551, 19.803], [7.242, 2.731, 14.483], [6.277, 9.212, 16.646], [6.214, 6.066, 13.549], [9.393, 6.36, 12.109], [8.027, 9.124, 19.523], [2.577, 0.019, 15.552], [7.23, 0.964, 17.862], [0.858, 6.558, 16.204], [7.266, 9.146, 11.143], [2.293, 5.922, 12.906], [9.138, 10.324, 15.871], [3.449, 3.006, 18.292], [0.591, 7.135, 14.039], [8.996, 3.782, 10.992], [0.476, 9.461, 20.11], [2.714, 7.874, 19.477], [8.312, 8.306, 16.102]]}, "structure_after_r2SCAN": {"cell_angstrom": [10.5, 10.5, 29.0], "elements": "O Si O Si O O O Si Si Si Si O O O O O O O Si O O O O O O O O Si Si O O O Si Si Si Si O O O O O Si O Si Si O O Si O O O Si Si Si O O Si O O O O O O O O O O Si Si O O Si O O O O Hf O Hf O Hf O O O O O O O Hf O O O O Hf O Hf Hf Hf Hf Hf O O O O O O O O Hf Hf O O O O O O O O Hf Hf O O Hf O Hf O O Hf O Hf O Hf O O Hf O Hf O Hf Hf O Hf O O O Dy O Dy O O Rb O Dy Rb Dy O O O O O Dy Dy", "tags": "111000110111011110001100110111010010110011110001111000000001000001000001122112111111121221121221221122221211112111222112122222222112112122121122111111111111111111", "positions_angstrom": [[4.972, 0.644, 17.232], [4.181, 3.278, 13.179], [6.626, 2.462, 10.025], [8.991, 2.382, 6.336], [5.299, 9.043, 7.235], [9.316, 6.219, 5.25], [2.726, 3.365, 12.422], [9.354, 2.134, 11.077], [4.609, 7.704, 7.818], [6.407, 0.305, 16.565], [6.708, 2.797, 11.619], [2.802, 1.805, 10.573], [9.418, 9.768, 7.597], [0.428, 2.044, 11.382], [6.926, 5.588, 9.61], [6.557, 1.041, 15.155], [4.258, 5.212, 9.647], [3.86, 3.095, 8.123], [1.38, 1.75, 6.695], [6.755, 5.609, 5.242], [4.567, 4.832, 13.124], [4.951, 7.655, 9.378], [10.026, 8.776, 5.249], [5.055, 3.831, 5.983], [10.512, 8.855, 12.208], [8.858, 1.163, 9.848], [8.08, 2.36, 7.69], [5.475, 6.247, 10.075], [9.942, 5.08, 11.08], [0.843, 4.578, 11.705], [10.437, 7.407, 7.447], [8.072, 1.807, 12.152], [5.292, 5.45, 5.916], [2.692, 6.386, 6.267], [2.543, 0.717, 9.428], [8.342, 5.941, 8.876], [5.674, 6.72, 11.574], [9.762, 5.672, 9.584], [0.071, 2.704, 6.608], [8.96, 0.892, 5.631], [1.978, 3.998, 9.698], [1.796, 3.055, 11.073], [7.107, 4.107, 12.424], [1.052, 8.693, 10.898], [9.948, 10.167, 6.099], [8.339, 5.241, 7.435], [8.464, 3.611, 5.417], [7.529, 1.566, 8.966], [1.835, 9.974, 10.225], [1.994, 7.458, 11.264], [8.984, 2.99, 15.912], [4.161, 2.634, 6.601], [5.199, 0.071, 7.75], [8.218, 5.172, 5.816], [0.951, 0.298, 6.096], [2.693, 2.35, 5.929], [10.4, 7.28, 5.817], [2.547, 5.174, 7.36], [3.906, 0.121, 8.728], [10.351, 8.534, 9.807], [8.208, 7.57, 8.716], [5.4, 6.366, 7.283], [3.919, 6.022, 5.233], [6.625, 0.3, 8.457], [1.715, 1.569, 8.258], [5.338, 2.319, 12.417], [4.995, 1.237, 6.624], [9.597, 8.398, 8.447], [3.162, 4.442, 8.688], [3.12, 7.67, 7.161], [1.366, 6.71, 5.415], [9.95, 7.522, 13.028], [1.137, 2.648, 19.865], [2.109, 9.636, 23.527], [2.11, 6.138, 23.531], [2.613, 5.316, 14.91], [4.64, 0.987, 19.134], [2.107, 2.636, 23.527], [4.931, 7.219, 16.585], [0.788, 6.333, 19.828], [1.241, 0.802, 19.043], [6.972, 4.595, 15.155], [3.16, 5.497, 19.313], [1.14, 1.256, 17.122], [6.967, 4.248, 18.252], [4.514, 4.389, 21.518], [7.07, 6.828, 17.248], [9.763, 4.394, 21.516], [3.26, 7.887, 23.103], [9.41, 6.118, 15.878], [5.217, 7.343, 14.684], [9.767, 7.886, 21.518], [8.56, 7.866, 13.791], [3.256, 0.887, 23.1], [7.035, 0.889, 21.714], [9.976, 7.897, 19.295], [0.674, 9.636, 21.998], [5.924, 6.138, 22.002], [4.899, 4.413, 19.051], [8.217, 4.829, 16.682], [9.76, 0.893, 21.515], [1.789, 4.389, 21.713], [9.8, 9.64, 23.466], [9.798, 2.641, 23.467], [6.065, 10.119, 19.796], [9.802, 6.138, 23.473], [5.585, 2.632, 19.912], [2.924, 7.593, 16.982], [6.825, 7.693, 19.087], [1.338, 4.507, 19.054], [7.039, 4.39, 21.712], [8.278, 2.524, 20.142], [1.597, 4.585, 17.12], [3.931, 2.748, 14.696], [4.51, 0.888, 21.517], [7.361, 6.138, 23.53], [4.551, 9.639, 23.475], [5.973, 6.0, 19.947], [9.628, 1.265, 16.785], [8.506, 0.889, 23.099], [10.388, 7.999, 17.391], [4.551, 6.136, 23.471], [8.51, 7.887, 23.102], [1.794, 7.888, 21.711], [3.256, 4.386, 23.101], [7.358, 2.64, 23.528], [7.041, 7.887, 21.713], [5.92, 2.639, 22.001], [7.36, 9.637, 23.528], [7.978, 0.674, 19.634], [9.77, 0.706, 18.724], [5.922, 9.637, 22.002], [9.752, 4.394, 18.414], [4.938, 7.987, 18.532], [0.671, 2.639, 21.998], [3.034, 10.364, 19.147], [8.508, 4.389, 23.101], [1.785, 0.888, 21.711], [3.331, 3.992, 16.226], [0.673, 6.139, 22.002], [4.682, 5.217, 17.02], [8.28, 4.429, 19.748], [4.516, 7.894, 21.52], [4.548, 2.638, 23.47], [8.492, 6.509, 19.582], [7.525, 2.688, 14.34], [6.559, 9.195, 16.508], [6.425, 6.028, 13.465], [9.413, 6.268, 12.053], [8.34, 9.084, 19.278], [2.954, -0.037, 15.343], [7.536, 0.959, 17.624], [1.1, 6.521, 16.044], [7.235, 9.19, 11.347], [2.474, 5.848, 12.756], [9.386, 10.295, 15.649], [3.668, 2.97, 18.141], [0.739, 6.999, 13.877], [9.086, 3.705, 10.822], [0.795, 9.389, 19.876], [2.961, 7.819, 19.281], [8.556, 8.272, 15.978]]}, "notes_on_the_results": {"known_limit": "Where our DFT code holds a lanthanide's 4f shell in the core, it uses pslibrary's PAW files with an added f projector. That projector was set by agreement with VASP, so a repeat in VASP isn't wholly independent. "}, "run_times": ["melt and quench of 2 cells with the learned potential PET-MAD, 64 runs (162 atoms): 2,013 to 7,165 s each on 4 vCPUs (AMD EPYC, Intel Xeon).", "r²SCAN relaxation in our DFT code, 127 runs (162 atoms): 134 to 1,082 s each on 16 vCPUs (AMD EPYC, Intel Xeon).", "HSE06 single point in our DFT code, 4 runs (162 atoms): 441 to 840 s each on 16 vCPUs (AMD EPYC, Intel Xeon)."]}